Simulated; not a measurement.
{"formula": "Na2NpTaN4", "space_group": "P2/m", "property": "Bader charges", "method": {"name": "r²SCAN, with Bader's analysis of the density", "program": "our DFT code", "known_error": "In our tests on over 100 crystals, our DFT code's and VASP's mean charges of an element differed by 0.01 e in the median, and by about 0.3 e at most, in perchlorates, where our DFT code's match a calculation with all the electrons."}, "notes": ["Sites are numbered by element in the order of the structure's list, and are given only where an element's atoms differ by 0.05 e or more.", "A Bader charge is not an oxidation state: in a salt it's usually smaller, and in an alloy it also counts how the atoms share the space.", "Our own script averages the atoms' charges, and gives any maximum of the density on a bond between two like atoms of a non-metal or metalloid to those atoms.", "The values leave out spin–orbit coupling.", "The remaining notes are on the crystal's structure and ground state.", "A partly filled 5f shell has several states in r²SCAN, and a calculation can end in one that is up to 0.1 eV per atom above the lowest, with another gap and another ranking of the magnetic orders.", "The ground state's moments on neptunium are the spins alone, without the orbital moments that spin–orbit coupling brings. The real moments on neptunium, and their order, may be quite different, or they may vanish.", "r²SCAN puts the filled 5f levels of neptunium too high and the empty ones too low, so the real gap may be much wider than r²SCAN's.", "r²SCAN can choose the wrong magnetic order, or give one to a crystal that really has none."], "structure": {"cell": {"a": 5.693, "b": 3.286, "c": 5.933, "beta": 107.67}, "sites": [["Na", "1a", 0, 0, 0], ["Na", "1e", 0.5, 0.5, 0], ["Np", "1f", 0, 0.5, 0.5], ["Ta", "1g", 0.5, 0, 0.5], ["N", "2m", 0.2519, 0, 0.6937], ["N", "2n", 0.278, 0.5, 0.3123]], "relaxed_in": "r²SCAN", "starting_structure": "a calculated one from the Alexandria database"}, "values": {"mean_charges_e": {"Na": 0.85, "Np": 2.2, "Ta": 2.56, "N": -1.61}, "charges_of_unlike_sites_e": {"N1": -1.59, "N2": -1.64}, "mean_basin_volumes_Å3": {"Na": 8.4, "Np": 15.7, "Ta": 10.5, "N": 15.7}}, "ground_state": {"method": "r²SCAN", "program": "our DFT code", "energy_above_hull_meV_per_atom": null, "magnetic_order": "antiferromagnetic"}, "notes_on_the_results": {"notes": ["The remaining notes are on the crystal's structure and ground state.", "A run with spin–orbit coupling can settle in several states, so it was started both afresh and from the saved density of a run without the coupling. The start from the density gives the values with the coupling, since it ended 61 meV per Np atom below the fresh start, which had no gap, or one under 0.05 eV. These starts can't rule out a still lower state. Each run that read the density was on our DFT code, and its time includes a repeat of the run that saved it."]}, "run_times": {"this_property": ["Our DFT code, r²SCAN single point with Bader charges (16 atoms, 224 k-points, spin-polarised): 61 s on 16 vCPUs (Intel Xeon)."]}}